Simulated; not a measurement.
{"formula": "Ni2GeSi", "space_group": "P2_1/m", "property": "lattice thermal conductivity", "of": {"temperature_K": 300}, "method": {"name": "the phonons' Boltzmann equation with three-phonon, four-phonon and isotope scattering but none by electrons, and wave-like tunnelling between branches, on forces from r²SCAN", "program": "The DFT code, phono3py 4.13 and FourPhonon 1.3, with our own scripts for the force constants", "known_error": "In our test on six metals, against the lattice's part in published calculations that have the electrons' scattering, three came within 15% and three were about 2 to 4 times too high, and four carbides and nitrides that we checked for their high values were 4 to 9 times too high."}, "notes": ["The conductivity is the ordered model's. Scattering by disorder is left out, so the disordered alloy's may be several times lower, above all where it mixes unlike masses.", "The conductivity is a mean over directions, for the perfect lattice as it is at 0 K, whether or not that survives to this temperature.", "The force constants were fitted to the forces in 178 randomly displaced supercells, without the long-range forces of Born charges, which need a gap.", "In r²SCAN the crystal has no gap, or one of under 0.1 eV. Heat that electrons carry, which is most of a good metal's, is left out, and so is their scattering of phonons. In our test, InAs, InSb and black phosphorus, whose calculated gaps are under 0.1 eV, came within 13% of their measured conductivities. Cu, TiC and θ-TaN came within 15% of the lattice's part in published calculations that have that scattering, but W was 4 times as high. Al was about 2 to 3.5 times as high as published even without it. TiN, HfN, TaC and NbC, which were checked for their high values, were 4 to 9 times as high as published lattice parts.", "The strongest bonds set the cubic forces' share, which says little of a loosely held atom.", "The carriers' medians are weighted by the heat that each mode carries, and that of the free path needn't be the product of the other two. These medians follow whichever modes still carry the heat, so more scattering can raise them.", "Branches are counted from the lowest at each wavevector.", "The phonons' mesh has 1,215 wavevectors, and a listed mode's share of the heat is that of all its equivalent wavevectors together. The modes nearest Γ also stand for the longer waves that the mesh misses, so their shares, and those of the lowest frequencies, depend on the mesh.", "Tunnelling between branches is in the conductivity, and is left out of the shares of the heat and of the medians. Tunnelling isn't calculated again for any figure in grains, with one isotope or without four-phonon scattering.", "The grains' walls are taken to scatter every phonon.", "The heat capacity and the diffusivity too are the vibrations' alone.", "The supercells' electrons are smeared by 0.2 eV, which weakens any anomaly that comes from the Fermi surface.", "Wavevectors q are in the reciprocal axes of the conventional cell."], "structure": {"cell": {"a": 5.214, "b": 3.381, "c": 5.72, "beta": 90.08}, "sites": [["Ni", "2e", 0.001, 0.25, 0.2977], ["Ni", "2e", 0.5109, 0.25, 0.1806], ["Ge", "2e", 0.6874, 0.25, 0.588], ["Si", "2e", 0.1834, 0.25, 0.9211]], "relaxed_in": "r²SCAN", "starting_structure": "an ordered model of a disordered alloy, made by putting other elements into a structure from the Materials Project or the Crystallography Open Database and relaxing it with the learned potential PET-OMat"}, "values": {"conductivity_W_per_m_K": 7.4, "conductivity_by_axis_W_per_m_K": {"a": 8.2, "b": 7.1, "c": 6.9}, "isotopically_pure_conductivity_W_per_m_K": 7.6, "conductivity_in_100_nm_grains_W_per_m_K": 5.1, "lattice_thermal_diffusivity_mm2_per_s": 2.5, "isochoric_heat_capacity_MJ_per_m3_K": 2.96, "heat_carriers": {"median_free_path_nm": 28, "median_speed_km_per_s": 3.2, "median_lifetime_ps": 7.3, "percent_of_heat_capacity_that_carries_half_the_heat": 1.0}, "frequency_below_which_heat_is_carried_cm-1": {"50%": 75, "90%": 172}, "percent_of_heat_by_frequency_cm-1": {"0 to 25": 4, "25 to 50": 25, "50 to 75": 19, "75 to 100": 19, "100 to 125": 10, "125 to 150": 6, "150 to 175": 6, "175 to 200": 5, "200 to 225": 2, "over 225": 3}, "percent_of_heat_by_branch": {"1": 27, "2": 21, "3": 28, "4": 5, "5": 3, "6": 2, "7 to 24": 15}, "modes_that_carry_the_most_heat": [{"branch": 3, "at": "q = (0, 1/15, 0)", "equivalent_wavevectors": 2, "frequency_cm-1": 36, "speed_km_per_s": 5.4, "lifetime_ps": 71, "percent_of_heat": 3.4}, {"branch": 3, "at": "q = (1/9, 0, 0)", "equivalent_wavevectors": 2, "frequency_cm-1": 42, "speed_km_per_s": 5.9, "lifetime_ps": 44, "percent_of_heat": 2.9}, {"branch": 3, "at": "q = (0, 0, 1/9)", "equivalent_wavevectors": 2, "frequency_cm-1": 35, "speed_km_per_s": 5.5, "lifetime_ps": 53, "percent_of_heat": 2.6}, {"branch": 3, "at": "q = (0, 1/15, 1/9)", "equivalent_wavevectors": 4, "frequency_cm-1": 55, "speed_km_per_s": 5.8, "lifetime_ps": 19, "percent_of_heat": 1.8}, {"branch": 2, "at": "q = (0, 0, 1/9)", "equivalent_wavevectors": 2, "frequency_cm-1": 27, "speed_km_per_s": 4.5, "lifetime_ps": 56, "percent_of_heat": 1.8}, {"branch": 2, "at": "q = (1/9, 0, 0)", "equivalent_wavevectors": 2, "frequency_cm-1": 30, "speed_km_per_s": 4.2, "lifetime_ps": 49, "percent_of_heat": 1.6}, {"branch": 3, "at": "q = (1/9, 1/15, 0)", "equivalent_wavevectors": 4, "frequency_cm-1": 64, "speed_km_per_s": 6.3, "lifetime_ps": 12, "percent_of_heat": 1.4}, {"branch": 1, "at": "q = (0, 1/15, 1/9)", "equivalent_wavevectors": 4, "frequency_cm-1": 22, "speed_km_per_s": 2.4, "lifetime_ps": 77, "percent_of_heat": 1.3}], "heat_capacity_weighted_anharmonic_linewidth_percent_of_frequency": 1.2, "cubic_forces_at_classical_thermal_displacements_percent_of_harmonic": 18, "four_phonon_percent_of_heat_carrying_phonons_scattering": 4, "tunnelling_percent_of_conductivity": 3}, "ground_state": {"method": "r²SCAN", "program": "dft", "energy_above_hull_meV_per_atom": 33, "magnetic_order": "none"}, "notes_on_the_results": {"notes": ["The conductivity would be 5% higher without four-phonon scattering, and unchanged in the relaxation-time approximation.", "Our own correction for the longest sound waves, which phono3py's mesh samples poorly, gives 12% of the conductivity.", "A separate calculation of its harmonic spectrum, by frozen waves, found no imaginary mode at its own wavevectors."]}, "run_times": {"this_property": ["Drawing of randomly displaced supercells: 2 s on 4 vCPUs (AMD EPYC).", "r²SCAN single point, 182 runs: from 8 s (24 atoms, 48 k-points) to 51 s (40 atoms, 80 k-points) on 16 vCPUs, summing to 68 min.", "phono3py and FourPhonon, phonon Boltzmann transport with three-phonon scattering and randomly sampled four-phonon processes, after a fit of force constants to given forces (8 atoms, 1,215 three-phonon q-points): 5.4 min on 16 vCPUs (Intel Xeon).", "Together these used 20 vCPU-hours."]}}